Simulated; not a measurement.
{"formula": "RbCuF4", "space_group": "P2_1/c", "property": "spin–orbit splittings at the band edges", "method": {"name": "r²SCAN with spin–orbit coupling", "program": "dft", "known_error": "In our tests on 11 semiconductors with no atom heavier than tellurium, r²SCAN's split-off energies were typically 5% under the measured ones (in Carrier and Wei, arXiv:cond-mat/0403409), while its gaps are usually too narrow, and its spin splittings have had only one test against measurement (Sakano et al., arXiv:1205.3005)."}, "notes": ["The bands, and so the gap, were made self-consistent with spin–orbit coupling, with no atom moved.", "The crystal has an inversion, which with time reversal keeps every level twofold, so no band's spins are split.", "Coordinates of k are in the reciprocal axes of the conventional cell.", "The remaining notes are on the crystal's structure and ground state.", "In our tests on oxides and fluorides of Cu or Ag that is beyond divalent, the gap in r²SCAN was typically 45 to 65% narrower than HSE06's, which may itself be too wide."], "caution": "The crystal's structure or ground state is in some doubt; see the notes after the results.", "structure": {"cell": {"a": 5.973, "b": 5.423, "c": 5.621, "beta": 90.63}, "sites": [["Rb", "2a", 0, 0, 0], ["Cu", "2d", 0.5, 0, 0.5], ["F", "4e", 0.2042, 0.0186, 0.4985], ["F", "4e", 0.4825, 0.7221, 0.3341]], "relaxed_in": "r²SCAN", "starting_structure": "a guess, made by putting other elements into another crystal's structure, and relaxing or resizing it with learned potentials"}, "values": {"r²SCAN_gap_without_the_coupling_eV": 1.01, "r²SCAN_gap_with_the_coupling_eV": 1.0, "valence_top_at": "near k = (0.5, 0.25, 0)", "conduction_bottom_at": "zone-boundary point k = (0, 0, 0.5)", "valence_spin_splitting_meV": 0, "valence_spin_splitting_coefficient_α_eV_Å": 0, "conduction_spin_splitting_meV": 0, "conduction_spin_splitting_coefficient_α_eV_Å": 0}, "ground_state": {"method": "r²SCAN", "program": "dft", "energy_above_hull_meV_per_atom": 41, "magnetic_order": "none"}, "notes_on_the_results": {"notes": ["Without the coupling, neither edge is a threefold level that lies clear of the other bands, so no split-off energy is given.", "The remaining notes are on the crystal's structure and ground state.", "The crystal's relaxation moved far from the starting structure.", "The crystal lies 41 meV per atom above another structure of this formula, one from our own calculations in space group P-62m."]}, "run_times": {"this_property": ["r²SCAN+SOC single point with band energies (12 atoms, 48 k-points, with a search for the band edges over many further k-points): 11 s on 16 vCPUs (AMD EPYC)."]}}